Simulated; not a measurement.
{"material": "amorphous SiO₂/largely crystalline HfO₂ with an oxide layer of 50% Mg and 50% Th", "family": "dipole layers between amorphous silica and largely crystalline hafnia", "design": {"dopant": "Th", "codopant": "Mg", "share": 50}, "added_cations_1e14_per_cm2": {"Mg": 3.63, "Th": 3.63}, "method": "Learned potentials made this structure. NEP89 quenched the two films, and PET-MAD relaxed them, and then, with every mass set to 25 u, melted the middle of the stack at 5000 K, held it at 3200 K for 4.5 ps, cooled it to 1400 K in 9 ps and then to 100 K, and relaxed it. r²SCAN at 500 eV (PAW, Γ point, dipole correction) then relaxed it for up to 12 steps, towards 0.12 eV/Å. Atoms tagged 0 stayed where the potentials put them, and those tagged 2 moved as one body. The undoped stacks' and crystalline oxides' values were calculated beforehand in the DFT code, with the same PAW files. A threshold shift is the vacuum step of a blank, which is the same stack with a layer of HfO₂, less this stack's.", "check_against_measurements": "This method missed its check: for six elements, differences between mean shifts were 0.32 V off, where 0.25 was allowed and predicting no change gives 0.44. That supports a large change's direction, and not its size. The other quantities are unchecked. No measured shift was compared for Th.", "limits": "There is no silicon channel, gate metal or fixed charge, and the layer was put at the interface by hand. The potentials have no explicit long-range electrostatics. PET-MAD's energies favour large dipoles more than r²SCAN's do, so it probably exaggerates differences between layers. The slab's free faces can set its gap. The melt's height is fixed by an assumed volume for each oxide, which the added thickness mostly repeats.", "note": "This is one small glass. Its step scatters from glass to glass by 0.6 to 1.2 V, depending on the layer, so only the mean of many is a prediction. A state's shares are as the DFT code divides it among the atoms, and another division would give other shares.", "zero_of_the_shifts": "The blank only adds HfO₂ to HfO₂, which should shift nothing, yet its vacuum step lies 0.26 ± 0.05 V from that of the stack with no layer, for an unknown cause. So the zero of these shifts is unsure by about that much, and those from the blank were mostly more negative than the measured ones.", "threshold_shift_of_all_cells_V": {"mean": -0.279, "standard_error": 0.066, "cells": 128, "mean_from_the_stack_with_no_layer": -0.014}, "r2SCAN": {"vacuum_step_hafnia_less_silica_eV": -0.916, "slab_gap_eV": 3.952, "highest_filled_state_shares": {"O": 0.93, "Si": 0.0, "Hf": 0.03, "Th": 0.04, "Mg": 0.0}, "lowest_empty_state_shares": {"O": 0.54, "Si": 0.11, "Hf": 0.03, "Th": 0.29, "Mg": 0.03}, "threshold_shift_V": -0.609, "largest_force_left_eV_per_angstrom": 0.084, "dopants": {"Mg": {"effective_coordination_number": 4.15, "oxygen_bond_angstrom": 2.01, "share_of_its_oxygens_on_Si": 0.92, "share_of_its_oxygens_on_Hf": 0.08}, "Th": {"effective_coordination_number": 5.48, "oxygen_bond_angstrom": 2.304, "share_of_its_oxygens_on_Si": 0.41, "share_of_its_oxygens_on_Hf": 0.73}}, "Si_O_Si_bridges": 37, "oxygens_on_one_Si": 22, "O_O_bonds": 0}, "structure_from_the_learned_potentials": {"cell_angstrom": [10.5, 10.5, 29.0], "elements": "O Si Si O O O Si O O O O Si O Si Si O Si Si O O O Si Si O O O O O O O O O Si O O O Si Si O O O Si O O O O Si O Si O Si O O O O Si O O Si Si O O Si Si O O Si O Si O O O Hf O O Hf O O Hf O O O Hf Hf Hf O O Hf O O Hf O O Hf O O O Hf O O O O O O Hf Hf O O O O O O O O O O O Hf Hf O O O O O O Hf Hf O O Hf O O Hf Hf Hf O O O O Hf O Hf Hf Hf O Th Th O O Th O Mg O Mg O Th Mg O O O Mg O O O", "tags": "11011110011110101111101110110111100101000000001100000110011111001001000012212211222112212211122211111112211121121222122111212212221122222111122111111111111111111111", "positions_angstrom": [[1.599, 2.359, 9.379], [1.775, 8.578, 9.519], [0.545, 3.571, 8.882], [2.378, 1.316, 11.662], [10.215, 4.211, 10.11], [1.404, 4.271, 15.598], [9.447, 0.512, 12.309], [4.433, 6.752, 5.295], [5.133, 9.379, 5.791], [7.177, 0.905, 9.619], [4.841, 5.442, 9.528], [8.813, 4.948, 10.475], [2.744, 10.332, 13.881], [8.955, 9.348, 6.932], [3.998, 4.655, 12.612], [5.259, 4.156, 5.351], [2.71, 3.539, 15.025], [2.59, 8.657, 13.888], [6.191, 0.419, 14.931], [10.497, 0.771, 16.533], [8.841, 5.485, 11.967], [8.358, 6.497, 8.185], [7.259, 4.698, 15.386], [8.209, 1.441, 12.764], [2.312, 10.1, 9.761], [4.256, 7.725, 7.732], [8.946, 6.434, 9.687], [4.218, 1.456, 9.763], [6.817, 6.023, 8.109], [8.908, 6.353, 17.94], [7.14, 7.465, 11.937], [3.259, 8.04, 12.537], [5.533, 0.406, 9.565], [9.848, 2.943, 7.908], [9.446, 10.3, 8.146], [4.758, 3.231, 12.336], [4.066, 5.213, 5.729], [2.619, 1.21, 10.074], [5.896, 3.523, 7.761], [5.955, 1.586, 5.836], [10.474, 4.151, 5.618], [6.244, 3.152, 6.216], [1.408, 8.662, 7.969], [2.59, 8.597, 5.728], [10.284, 9.016, 6.006], [8.441, 7.936, 7.506], [6.218, 9.317, 15.171], [8.296, 9.054, 10.048], [6.064, 0.06, 6.45], [7.864, 3.404, 6.029], [1.165, 8.214, 6.436], [2.559, 4.74, 5.282], [1.379, 4.453, 7.785], [9.638, 0.689, 10.687], [2.243, 2.417, 13.964], [1.242, 4.994, 6.233], [0.971, 6.608, 6.264], [2.786, 7.102, 9.558], [1.928, 1.068, 13.173], [8.601, 0.065, 9.57], [6.415, 6.086, 15.489], [7.351, 4.334, 9.954], [9.262, 3.897, 6.693], [3.867, 6.323, 8.522], [5.369, 9.793, 10.685], [5.434, 0.229, 7.949], [4.122, 8.143, 6.134], [0.751, 8.031, 10.658], [6.134, 4.733, 8.823], [9.126, 5.378, 7.335], [7.634, 10.082, 6.292], [3.843, 5.244, 7.328], [1.79, 4.954, 19.62], [5.499, 7.689, 21.902], [5.498, 10.412, 21.708], [2.04, 10.154, 19.484], [8.999, 7.688, 21.9], [7.251, 5.202, 23.663], [8.916, 7.901, 11.445], [2.163, 3.408, 18.443], [9.001, 10.412, 21.709], [0.248, 2.762, 23.713], [8.999, 3.91, 23.29], [0.352, 2.199, 18.109], [0.211, 7.625, 18.328], [3.748, 5.203, 23.663], [8.997, 2.438, 21.9], [5.416, 10.32, 19.587], [3.748, 8.011, 23.715], [7.248, 2.761, 23.718], [9.066, 4.982, 19.54], [0.392, 1.09, 19.875], [9.147, 9.455, 12.738], [9.0, 9.159, 23.292], [0.25, 8.011, 23.715], [0.25, 10.453, 23.666], [0.151, 3.779, 19.983], [3.71, 2.198, 17.975], [5.469, 1.026, 17.932], [3.667, 2.779, 16.086], [7.343, 6.331, 20.141], [3.862, 9.024, 19.299], [5.598, 8.554, 13.917], [0.248, 5.203, 23.663], [2.0, 3.909, 23.29], [7.293, 7.744, 17.398], [3.705, 5.983, 19.922], [3.735, 1.069, 20.024], [7.249, 10.452, 23.666], [5.674, 6.559, 18.047], [3.643, 4.667, 14.272], [9.001, 5.162, 21.706], [8.784, 1.7, 18.217], [2.0, 10.411, 21.708], [5.5, 5.163, 21.707], [5.5, 2.438, 21.903], [7.035, 1.091, 20.063], [5.5, 3.909, 23.29], [7.248, 6.574, 22.19], [0.207, 6.356, 20.022], [0.122, 7.359, 16.206], [5.05, 3.553, 18.71], [2.0, 2.437, 21.9], [2.13, 0.934, 17.951], [3.749, 2.762, 23.716], [3.749, 1.322, 22.191], [5.671, 5.272, 19.593], [7.25, 8.01, 23.717], [1.998, 5.162, 21.707], [1.999, 9.158, 23.291], [7.386, 3.897, 19.509], [1.675, 6.127, 17.928], [0.248, 6.573, 22.189], [5.5, 9.159, 23.292], [0.248, 1.323, 22.19], [1.999, 7.689, 21.899], [3.749, 10.453, 23.666], [6.883, 4.0, 13.938], [0.992, 8.471, 13.951], [10.403, 5.35, 16.269], [3.261, 7.847, 15.188], [7.248, 1.323, 22.192], [3.748, 6.574, 22.189], [6.934, 2.486, 18.194], [0.326, 9.019, 19.811], [6.188, 1.957, 13.373], [10.082, 9.474, 15.401], [9.926, 4.02, 17.657], [7.013, 3.557, 16.515], [8.91, 10.277, 19.417], [7.752, 8.798, 15.574], [2.179, 6.772, 11.498], [1.794, 8.833, 17.794], [7.014, 5.663, 12.724], [8.816, 5.117, 15.185], [3.615, 7.57, 17.505], [5.319, 8.339, 11.981], [0.297, 0.817, 13.201], [6.882, 9.033, 18.926], [9.17, 8.878, 17.664], [4.816, 6.754, 14.419], [5.516, 8.729, 16.564], [2.685, 4.983, 11.79], [5.084, 5.888, 12.636]]}, "structure_after_r2SCAN": {"cell_angstrom": [10.5, 10.5, 29.0], "elements": "O Si Si O O O Si O O O O Si O Si Si O Si Si O O O Si Si O O O O O O O O O Si O O O Si Si O O O Si O O O O Si O Si O Si O O O O Si O O Si Si O O Si Si O O Si O Si O O O Hf O O Hf O O Hf O O O Hf Hf Hf O O Hf O O Hf O O Hf O O O Hf O O O O O O Hf Hf O O O O O O O O O O O Hf Hf O O O O O O Hf Hf O O Hf O O Hf Hf Hf O O O O Hf O Hf Hf Hf O Th Th O O Th O Mg O Mg O Th Mg O O O Mg O O O", "tags": "11011110011110101111101110110111100101000000001100000110011111001001000012212211222112212211122211111112211121121222122111212212221122222111122111111111111111111111", "positions_angstrom": [[1.597, 2.364, 9.391], [1.769, 8.587, 9.514], [0.545, 3.571, 8.882], [2.401, 1.302, 11.667], [10.211, 4.239, 10.096], [1.284, 4.489, 15.346], [9.381, 0.65, 12.273], [4.433, 6.752, 5.295], [5.133, 9.379, 5.791], [7.153, 0.896, 9.619], [4.84, 5.446, 9.524], [8.812, 4.982, 10.48], [2.556, 10.352, 13.918], [8.955, 9.348, 6.932], [3.973, 4.778, 12.466], [5.259, 4.156, 5.351], [2.616, 3.709, 14.897], [2.381, 8.681, 13.825], [5.982, 0.537, 14.815], [10.192, 0.954, 16.482], [8.821, 5.521, 11.97], [8.358, 6.497, 8.185], [7.12, 4.866, 15.363], [8.163, 1.6, 12.724], [2.297, 10.111, 9.752], [4.256, 7.725, 7.732], [8.931, 6.461, 9.691], [4.217, 1.441, 9.769], [6.817, 6.023, 8.109], [8.62, 6.545, 17.881], [7.16, 7.568, 11.99], [3.1, 8.082, 12.497], [5.519, 0.383, 9.561], [9.848, 2.943, 7.908], [9.446, 10.3, 8.146], [4.769, 3.391, 12.148], [4.066, 5.213, 5.729], [2.615, 1.208, 10.075], [5.896, 3.523, 7.761], [5.955, 1.586, 5.836], [10.474, 4.151, 5.618], [6.244, 3.152, 6.216], [1.408, 8.662, 7.969], [2.59, 8.597, 5.728], [10.284, 9.016, 6.006], [8.441, 7.936, 7.506], [5.993, 9.437, 15.085], [8.315, 9.076, 10.051], [6.064, 0.06, 6.45], [7.864, 3.404, 6.029], [1.165, 8.214, 6.436], [2.559, 4.74, 5.282], [1.379, 4.453, 7.785], [9.601, 0.773, 10.655], [2.252, 2.486, 13.906], [1.242, 4.994, 6.233], [0.971, 6.608, 6.264], [2.774, 7.11, 9.549], [1.868, 1.127, 13.159], [8.59, 0.082, 9.557], [6.272, 6.247, 15.473], [7.352, 4.349, 9.955], [9.262, 3.897, 6.693], [3.867, 6.323, 8.522], [5.34, 9.724, 10.622], [5.434, 0.229, 7.949], [4.122, 8.143, 6.134], [0.705, 8.054, 10.621], [6.134, 4.733, 8.823], [9.126, 5.378, 7.335], [7.634, 10.082, 6.292], [3.843, 5.244, 7.328], [1.486, 5.141, 19.539], [5.194, 7.896, 21.817], [5.193, 10.619, 21.624], [1.747, 10.35, 19.398], [8.694, 7.895, 21.816], [6.946, 5.409, 23.578], [8.932, 7.976, 11.485], [1.883, 3.588, 18.39], [8.696, 10.618, 21.624], [-0.057, 2.968, 23.628], [8.694, 4.116, 23.205], [0.07, 2.375, 17.999], [-0.089, 7.814, 18.253], [3.443, 5.41, 23.579], [8.692, 2.644, 21.816], [5.132, 10.509, 19.507], [3.443, 8.218, 23.631], [6.943, 2.968, 23.634], [8.78, 5.177, 19.465], [0.108, 1.282, 19.781], [9.058, 9.605, 12.718], [8.695, 9.365, 23.207], [-0.056, 8.217, 23.63], [-0.056, 10.66, 23.581], [-0.151, 3.985, 19.923], [3.43, 2.389, 17.936], [5.184, 1.213, 17.857], [3.483, 3.049, 16.078], [7.042, 6.544, 20.056], [3.57, 9.233, 19.218], [5.398, 8.626, 13.854], [-0.057, 5.41, 23.579], [1.694, 4.115, 23.205], [7.037, 7.905, 17.335], [3.396, 6.184, 19.818], [3.439, 1.269, 19.943], [6.944, 10.658, 23.581], [5.387, 6.738, 17.965], [3.616, 4.772, 14.129], [8.695, 5.369, 21.621], [8.51, 1.944, 18.186], [1.694, 10.618, 21.624], [5.194, 5.37, 21.623], [5.194, 2.644, 21.818], [6.74, 1.292, 19.98], [5.194, 4.116, 23.206], [6.943, 6.78, 22.105], [-0.081, 6.561, 19.941], [-0.167, 7.543, 16.118], [4.774, 3.739, 18.661], [1.694, 2.644, 21.816], [1.862, 1.114, 17.85], [3.444, 2.968, 23.632], [3.443, 1.529, 22.107], [5.38, 5.469, 19.521], [6.944, 8.217, 23.633], [1.693, 5.369, 21.622], [1.694, 9.365, 23.206], [7.095, 4.111, 19.446], [1.354, 6.286, 17.81], [-0.057, 6.78, 22.104], [5.195, 9.366, 23.207], [-0.058, 1.529, 22.106], [1.693, 7.896, 21.814], [3.444, 10.659, 23.582], [6.747, 4.171, 13.906], [0.78, 8.505, 13.835], [10.309, 5.515, 16.159], [3.04, 7.865, 15.128], [6.943, 1.53, 22.107], [3.443, 6.78, 22.105], [6.643, 2.682, 18.153], [0.033, 9.212, 19.733], [6.118, 2.126, 13.312], [9.877, 9.615, 15.337], [9.759, 4.234, 17.547], [6.83, 3.725, 16.473], [8.63, 10.492, 19.326], [7.528, 8.945, 15.502], [2.062, 6.788, 11.466], [1.504, 9.009, 17.705], [6.973, 5.768, 12.689], [8.674, 5.268, 15.131], [3.352, 7.754, 17.452], [5.239, 8.295, 11.937], [0.231, 0.97, 13.149], [6.606, 9.237, 18.861], [8.886, 9.065, 17.601], [4.654, 6.816, 14.362], [5.265, 8.905, 16.48], [2.628, 5.02, 11.675], [5.023, 6.051, 12.507]]}, "run_times": ["melt and quench of 2 cells with the learned potential PET-MAD, 64 runs (164 atoms): 2,047 to 6,307 s each on 4 vCPUs (AMD EPYC, Intel Xeon).", "r²SCAN relaxation, 128 runs (164 atoms): 174 to 1,179 s each on 16 vCPUs (AMD EPYC, Intel Xeon).", "HSE06 single point, 4 runs (164 atoms): 700 to 747 s each on 16 vCPUs (AMD EPYC)."]}